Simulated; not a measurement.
{"formula": "La5Si3", "space_group": "I4/mcm", "property": "relaxed structure and ground state", "method": {"name": "BEEF-vdW", "program": "VASP 6.6.1", "in_general": "The crystal is relaxed with density functional theory in VASP, a plane-wave PAW code, using BEEF-vdW, a nonlocal van der Waals functional that was trained on molecules, solids and surfaces, with spin. DFT starts from a learned potential's guess (PET-MAD or PET-OMat) where that lies near the starting structure, and from the starting structure too where the guess goes far. A few collinear magnetic orders are tried wherever a moment survives, and the relaxation keeps the starting symmetry unless such an order lowers it. All this is at 0 K, for perfectly ordered crystals, without zero-point energy, spin–orbit coupling or a Hubbard U. VASP gives the energies, forces and stresses, and our own optimiser moves the atoms and the cell, with the stress corrected for the finite cutoff."}, "values": {"volume_Å3_per_atom": 27.99, "density_g_per_cm3": 5.78, "formation_energy_eV_per_atom": -0.592, "band_gap_eV": 0.0, "magnetic_order": "none"}, "structure": {"cell": {"a": 8.018, "c": 13.93}, "sites": [["La", "4c", 0, 0, 0], ["La", "16l", 0.1778, 0.6778, 0.1474], ["Si", "4a", 0, 0, 0.25], ["Si", "8h", 0.3867, 0.8867, 0]], "relaxed_in": "BEEF-vdW", "starting_structure": "a measured one from the Crystallography Open Database", "before_relaxation": {"space_group": "I4/mcm", "cell": {"a": 7.976, "c": 14.107}, "sites": [["La", "4c", 0, 0, 0], ["La", "16l", 0.1769, 0.6769, 0.1466], ["Si", "4a", 0, 0, 0.25], ["Si", "8h", 0.3865, 0.8865, 0]]}}, "measured": ["Measured at an unlisted temperature: a = 7.976 Å and c = 14.107 Å (Gout et al., Journal of Alloys and Compounds 338, 153, 2002; COD 1531377). The relaxed volume is 0.2% smaller. In the measured cell, the relaxed fractional coordinates put every atom within 0.02 Å of its measured place."], "notes_on_the_results": {"notes": ["Relaxed La₅Si₃: space group I4/mcm, 16 atoms in the primitive cell, 27.99 Å³ per atom, 5.78 g/cm³", "Neighbours: La1 has 6 Si (4 at 3.23 and 2 at 3.48 Å) and 8 La at 3.59 Å. La2 has 5 Si (1 at 3.13, 2 at 3.15 and 2 at 3.28 Å) and 11 La (3 at 3.29 to 3.59 and 8 at 4.03 to 4.17 Å). Si1 has 10 La (8 at 3.28 and 2 at 3.48 Å). Si2 has 1 Si at 2.57 Å and 8 La (2 at 3.13, 4 at 3.15 and 2 at 3.23 Å).", "Formation energy: −0.592 eV per atom, from double hcp La (space group P6_3/mmc) and Si (space group Fd-3m).", "Magnetism: no moments. No lower state came from starting with parallel or opposed spins.", "Band gap (BEEF-vdW): none, so it is a metal. The density of states at the Fermi level, averaged over about 0.1 eV, is 1.12 per eV per atom."]}, "run_times": {"this_calculation": ["VASP, BEEF-vdW single point, 10 runs: from 85 s (16 atoms, 75 k-points, light settings) to 15 min (32 atoms, 32 k-points, spin-polarised, light settings) on 32 vCPUs, summing to 39 min.", "The learned potential PET-OMat, finite-difference Hessian to precondition DFT's relaxation (16 atoms): 8 s on 4 vCPUs (Intel Xeon).", "VASP, BEEF-vdW relaxation (16 atoms, 75 k-points, 4 steps): 3.5 min on 32 vCPUs (Intel Xeon).", "VASP, BEEF-vdW single point with band energies (16 atoms, 5×5×5 k-mesh, bands at 49 k-points): 6.8 min on 32 vCPUs (AMD EPYC).", "Together these used 26 vCPU-hours."]}}